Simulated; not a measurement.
{"series": "Hyperfine couplings: added H atoms in amorphous InGaZnO₄", "what_changes": "its density, by the room that its melt was given", "about": "These values are gathered from the members' own records, and the series may have further members that aren't given here. A pair of members is compared in the methods that have both. The methods disagree on it if two put it in opposite orders, each by more than any stated margin, and it's otherwise too close to tell if one is within that margin. Signs are counted likewise. A percentage is null where the mean size is within the margin. Agreement between methods doesn't show that they're right.", "quantities": [{"quantity": "the mean over a film of the standard deviation of the whole ESR pattern at charge 0 (with a neutral H atom or a hole on O), in mT", "methods_and_checks": ["Plane-wave PAW DFT in VASP 6.6.1, with the potentials In_d, Ga_d_GW, Zn, O and H, at 450 eV, in a periodic amorphous cell of about 72 metal atoms, made self-consistent at the one k-point (¼, ¼, ¼). Each run begins with a rough one in PBEsol, which in a charged cell gives a BRMIX warning, as it starts from neutral atoms. Every run is a single point at a structure that r²SCAN relaxed in our DFT code, in a cell that a learned potential had quenched. A defect's structure is a minimum from a search about one site. It needn't be the lowest there, nor its charge the stable one. The cell has one defect for about 100 O, and a uniform background cancels any charge. Its O are matched to the perfect film's by the least movement, which also names any vacant site, and a distance from the defect is from the nearest of that site and its H. r²SCAN and LAK are meta-GGAs, and HSE06 is a screened hybrid. A hyperfine coupling, as ESR or ENDOR sees it, is between the cell's one unpaired electron and a nucleus, with the atoms at rest, scalar relativity and no spin–orbit coupling. It has an isotropic (Fermi contact) part and a dipolar one, and its principal values include both. The core's polarisation is included for O, and left out for the metals. The nuclear g-factors are 5.586 for ¹H, −0.758 for ¹⁷O, 1.231 for ¹¹⁵In, 1.344 for ⁶⁹Ga and 0.350 for ⁶⁷Zn, from PySCF's table. An atom's spin is that within its own sphere, so the atoms' spins add up to less than one, and H's small sphere holds only about 37% of a neutral H atom's. The spread is the share of the atoms over which the spin lies, by the participation ratio of their spins' sizes. The pattern's standard deviation is that in field of all the ESR lines together, resolved splittings included, from the couplings of all the cell's In, Ga and H, taken as those isotopes, over all directions, at a g of 2 and in a much greater field. It isn't one line's width, and where one nucleus gives most of it, ESR may see separate lines. In, Ga and Zn count as bonded to O within 2.65, 2.35 and 2.5 Å, and to H within 2.45, 2.2 and 2.25, and H to O within 1.3. Such a form is almost never the stable one, and many sites have none. Of about 2,100, 99% lay over the mean of the two neighbouring charges in HSE06, and a neutral H atom by 1.7 to 3.2 eV. In eight small radicals in r²SCAN, each element's largest principal values were on average within 3% of those of PySCF with all electrons. In another, whose spin lies in a p orbital of O, r²SCAN's isotropic part there was 50% too large, and HSE06's 4%. At a Zn with spin in its d shell, the core's term that is left out can exceed the isotropic coupling. In six defects' cells in r²SCAN, four k-points moved the largest isotropic coupling by at most 3%, though in three the gap closed, so a larger cell, which wasn't tried, might not hold the electron so. LAK's and HSE06's values are at r²SCAN's structure, and would differ at their own. No second code has repeated a film. Against the largest principal values at ten nuclei, of interstitial Zn in ZnSe, H in CaF₂, muonium in MgO and the radicals ZnH, GaO and InO, HSE06's median miss was 5%, with eight within 30%, which passes our bars of 15% and three quarters. r²SCAN's was 5%, and LAK's 6%. But the only Ga and In among them, in GaO and InO, were 46 and 68% too small in HSE06, 30 and 44% in r²SCAN, and 10 and 12% in LAK. We found no measured coupling of a vacancy, or in a film. Sites with no such form, which can be most of them, give no value. Two sites that lead to one form count once, and a quantity is over those that have it in all its methods. The methods share their atoms, so they can agree on a difference that is only the sample's scatter."], "members": [{"member": "5.84 g/cm³, cooled at 10 K/ps", "note": "Over 17 values, with a standard error of about 1.0. In 9, the form relaxes to another structure in HSE06, and ionises. In 2, the form relaxes to another structure in HSE06.", "r²SCAN": 18.7, "LAK": 18.4, "HSE06": 21.0}, {"member": "5.53 g/cm³, cooled at 10 K/ps", "note": "Over 10 values, with a standard error of about 2.2. In 6, the form relaxes to another structure in HSE06, and ionises.", "r²SCAN": 17.9, "LAK": 17.7, "HSE06": 19.3}, {"member": "5.24 g/cm³, cooled at 10 K/ps", "note": "Over 7 values, with a standard error of about 2.4. In 3, the form relaxes to another structure in HSE06, and ionises.", "r²SCAN": 21.0, "LAK": 20.9, "HSE06": 22.0}, {"member": "4.75 g/cm³, cooled at 10 K/ps", "note": "Over 7 values, with a standard error of about 11.0. In 4, the form relaxes to another structure in HSE06, and ionises. In 2, the form relaxes to another structure in HSE06. In 1, the form lies over another that a wider search found at its site.", "r²SCAN": 32.1, "LAK": 31.1, "HSE06": 34.1}], "agreement": {"margin": 15.6, "all methods": {"on_each_member's_sign": {"agree": 4, "disagree": 0}, "on_each_pair's_order": {"agree": 0, "disagree": 0, "too_close_to_tell": 6}}, "LAK against r²SCAN": {"on_each_member's_sign": {"agree": 4, "disagree": 0}, "on_each_pair's_order": {"agree": 0, "disagree": 0, "too_close_to_tell": 6}, "mean_difference": -0.4, "mean_absolute_difference_as_percent_of_the_mean_size": 1.8, "mean_absolute_difference_in_changes_between_members_as_percent_of_their_mean_size": null}, "HSE06 against r²SCAN": {"on_each_member's_sign": {"agree": 4, "disagree": 0}, "on_each_pair's_order": {"agree": 0, "disagree": 0, "too_close_to_tell": 6}, "mean_difference": 1.68, "mean_absolute_difference_as_percent_of_the_mean_size": 7.5, "mean_absolute_difference_in_changes_between_members_as_percent_of_their_mean_size": null}}}, {"quantity": "the mean over a film of ¹H's isotropic coupling at an H that isn't a hydroxyl's at charge 0 (with a neutral H atom or a hole on O), in MHz", "methods_and_checks": ["Plane-wave PAW DFT in VASP 6.6.1, with the potentials In_d, Ga_d_GW, Zn, O and H, at 450 eV, in a periodic amorphous cell of about 72 metal atoms, made self-consistent at the one k-point (¼, ¼, ¼). Each run begins with a rough one in PBEsol, which in a charged cell gives a BRMIX warning, as it starts from neutral atoms. Every run is a single point at a structure that r²SCAN relaxed in our DFT code, in a cell that a learned potential had quenched. A defect's structure is a minimum from a search about one site. It needn't be the lowest there, nor its charge the stable one. The cell has one defect for about 100 O, and a uniform background cancels any charge. Its O are matched to the perfect film's by the least movement, which also names any vacant site, and a distance from the defect is from the nearest of that site and its H. r²SCAN and LAK are meta-GGAs, and HSE06 is a screened hybrid. A hyperfine coupling, as ESR or ENDOR sees it, is between the cell's one unpaired electron and a nucleus, with the atoms at rest, scalar relativity and no spin–orbit coupling. It has an isotropic (Fermi contact) part and a dipolar one, and its principal values include both. The core's polarisation is included for O, and left out for the metals. The nuclear g-factors are 5.586 for ¹H, −0.758 for ¹⁷O, 1.231 for ¹¹⁵In, 1.344 for ⁶⁹Ga and 0.350 for ⁶⁷Zn, from PySCF's table. An atom's spin is that within its own sphere, so the atoms' spins add up to less than one, and H's small sphere holds only about 37% of a neutral H atom's. The spread is the share of the atoms over which the spin lies, by the participation ratio of their spins' sizes. The pattern's standard deviation is that in field of all the ESR lines together, resolved splittings included, from the couplings of all the cell's In, Ga and H, taken as those isotopes, over all directions, at a g of 2 and in a much greater field. It isn't one line's width, and where one nucleus gives most of it, ESR may see separate lines. In, Ga and Zn count as bonded to O within 2.65, 2.35 and 2.5 Å, and to H within 2.45, 2.2 and 2.25, and H to O within 1.3. Such a form is almost never the stable one, and many sites have none. Of about 2,100, 99% lay over the mean of the two neighbouring charges in HSE06, and a neutral H atom by 1.7 to 3.2 eV. In eight small radicals in r²SCAN, each element's largest principal values were on average within 3% of those of PySCF with all electrons. In another, whose spin lies in a p orbital of O, r²SCAN's isotropic part there was 50% too large, and HSE06's 4%. At a Zn with spin in its d shell, the core's term that is left out can exceed the isotropic coupling. In six defects' cells in r²SCAN, four k-points moved the largest isotropic coupling by at most 3%, though in three the gap closed, so a larger cell, which wasn't tried, might not hold the electron so. LAK's and HSE06's values are at r²SCAN's structure, and would differ at their own. No second code has repeated a film. Against the largest principal values at ten nuclei, of interstitial Zn in ZnSe, H in CaF₂, muonium in MgO and the radicals ZnH, GaO and InO, HSE06's median miss was 5%, with eight within 30%, which passes our bars of 15% and three quarters. r²SCAN's was 5%, and LAK's 6%. But the only Ga and In among them, in GaO and InO, were 46 and 68% too small in HSE06, 30 and 44% in r²SCAN, and 10 and 12% in LAK. We found no measured coupling of a vacancy, or in a film. Sites with no such form, which can be most of them, give no value. Two sites that lead to one form count once, and a quantity is over those that have it in all its methods. The methods share their atoms, so they can agree on a difference that is only the sample's scatter."], "members": [{"member": "5.84 g/cm³, cooled at 10 K/ps", "note": "Over 17 values, with a standard error of about 53. In 9, the form relaxes to another structure in HSE06, and ionises. In 2, the form relaxes to another structure in HSE06.", "r²SCAN": 866.0, "LAK": 856.0, "HSE06": 952.0}, {"member": "5.53 g/cm³, cooled at 10 K/ps", "note": "Over 10 values, with a standard error of about 49. In 6, the form relaxes to another structure in HSE06, and ionises.", "r²SCAN": 776.0, "LAK": 765.0, "HSE06": 855.0}, {"member": "5.24 g/cm³, cooled at 10 K/ps", "note": "Over 7 values, with a standard error of about 72. In 3, the form relaxes to another structure in HSE06, and ionises.", "r²SCAN": 953.0, "LAK": 942.0, "HSE06": 1027.0}, {"member": "4.75 g/cm³, cooled at 10 K/ps", "note": "Over 7 values, with a standard error of about 87. In 4, the form relaxes to another structure in HSE06, and ionises. In 2, the form relaxes to another structure in HSE06. In 1, the form lies over another that a wider search found at its site.", "r²SCAN": 788.0, "LAK": 776.0, "HSE06": 878.0}], "agreement": {"margin": 123.0, "all methods": {"on_each_member's_sign": {"agree": 4, "disagree": 0}, "on_each_pair's_order": {"agree": 2, "disagree": 0, "too_close_to_tell": 4}}, "LAK against r²SCAN": {"on_each_member's_sign": {"agree": 4, "disagree": 0}, "on_each_pair's_order": {"agree": 2, "disagree": 0, "too_close_to_tell": 4}, "mean_difference": -11.0, "mean_absolute_difference_as_percent_of_the_mean_size": 1.3, "mean_absolute_difference_in_changes_between_members_as_percent_of_their_mean_size": null}, "HSE06 against r²SCAN": {"on_each_member's_sign": {"agree": 4, "disagree": 0}, "on_each_pair's_order": {"agree": 2, "disagree": 0, "too_close_to_tell": 4}, "mean_difference": 82.2, "mean_absolute_difference_as_percent_of_the_mean_size": 9.7, "mean_absolute_difference_in_changes_between_members_as_percent_of_their_mean_size": null}}}, {"quantity": "the mean over a film of ⁶⁷Zn's isotropic coupling at the metal with the most spin at charge 0 (with a neutral H atom or a hole on O), in MHz", "methods_and_checks": ["Plane-wave PAW DFT in VASP 6.6.1, with the potentials In_d, Ga_d_GW, Zn, O and H, at 450 eV, in a periodic amorphous cell of about 72 metal atoms, made self-consistent at the one k-point (¼, ¼, ¼). Each run begins with a rough one in PBEsol, which in a charged cell gives a BRMIX warning, as it starts from neutral atoms. Every run is a single point at a structure that r²SCAN relaxed in our DFT code, in a cell that a learned potential had quenched. A defect's structure is a minimum from a search about one site. It needn't be the lowest there, nor its charge the stable one. The cell has one defect for about 100 O, and a uniform background cancels any charge. Its O are matched to the perfect film's by the least movement, which also names any vacant site, and a distance from the defect is from the nearest of that site and its H. r²SCAN and LAK are meta-GGAs, and HSE06 is a screened hybrid. A hyperfine coupling, as ESR or ENDOR sees it, is between the cell's one unpaired electron and a nucleus, with the atoms at rest, scalar relativity and no spin–orbit coupling. It has an isotropic (Fermi contact) part and a dipolar one, and its principal values include both. The core's polarisation is included for O, and left out for the metals. The nuclear g-factors are 5.586 for ¹H, −0.758 for ¹⁷O, 1.231 for ¹¹⁵In, 1.344 for ⁶⁹Ga and 0.350 for ⁶⁷Zn, from PySCF's table. An atom's spin is that within its own sphere, so the atoms' spins add up to less than one, and H's small sphere holds only about 37% of a neutral H atom's. The spread is the share of the atoms over which the spin lies, by the participation ratio of their spins' sizes. The pattern's standard deviation is that in field of all the ESR lines together, resolved splittings included, from the couplings of all the cell's In, Ga and H, taken as those isotopes, over all directions, at a g of 2 and in a much greater field. It isn't one line's width, and where one nucleus gives most of it, ESR may see separate lines. In, Ga and Zn count as bonded to O within 2.65, 2.35 and 2.5 Å, and to H within 2.45, 2.2 and 2.25, and H to O within 1.3. Such a form is almost never the stable one, and many sites have none. Of about 2,100, 99% lay over the mean of the two neighbouring charges in HSE06, and a neutral H atom by 1.7 to 3.2 eV. In eight small radicals in r²SCAN, each element's largest principal values were on average within 3% of those of PySCF with all electrons. In another, whose spin lies in a p orbital of O, r²SCAN's isotropic part there was 50% too large, and HSE06's 4%. At a Zn with spin in its d shell, the core's term that is left out can exceed the isotropic coupling. In six defects' cells in r²SCAN, four k-points moved the largest isotropic coupling by at most 3%, though in three the gap closed, so a larger cell, which wasn't tried, might not hold the electron so. LAK's and HSE06's values are at r²SCAN's structure, and would differ at their own. No second code has repeated a film. Against the largest principal values at ten nuclei, of interstitial Zn in ZnSe, H in CaF₂, muonium in MgO and the radicals ZnH, GaO and InO, HSE06's median miss was 5%, with eight within 30%, which passes our bars of 15% and three quarters. r²SCAN's was 5%, and LAK's 6%. But the only Ga and In among them, in GaO and InO, were 46 and 68% too small in HSE06, 30 and 44% in r²SCAN, and 10 and 12% in LAK. We found no measured coupling of a vacancy, or in a film. Sites with no such form, which can be most of them, give no value. Two sites that lead to one form count once, and a quantity is over those that have it in all its methods. The methods share their atoms, so they can agree on a difference that is only the sample's scatter."], "members": [{"member": "5.84 g/cm³, cooled at 10 K/ps", "note": "Over 17 values, with a standard error of about 6. In 9, the form relaxes to another structure in HSE06, and ionises. In 2, the form relaxes to another structure in HSE06.", "r²SCAN": -38.0, "LAK": -40.0, "HSE06": -37.0}, {"member": "5.53 g/cm³, cooled at 10 K/ps", "note": "Over 9 values, with a standard error of about 7. In 6, the form relaxes to another structure in HSE06, and ionises.", "r²SCAN": -48.0, "LAK": -48.0, "HSE06": -49.0}, {"member": "5.24 g/cm³, cooled at 10 K/ps", "note": "Over 6 values, with a standard error of about 14. In 3, the form relaxes to another structure in HSE06, and ionises.", "r²SCAN": -48.0, "LAK": -50.0, "HSE06": -43.0}, {"member": "4.75 g/cm³, cooled at 10 K/ps", "note": "Over 7 values, with a standard error of about 14. In 4, the form relaxes to another structure in HSE06, and ionises. In 2, the form relaxes to another structure in HSE06. In 1, the form lies over another that a wider search found at its site.", "r²SCAN": -48.0, "LAK": -49.0, "HSE06": -53.0}], "agreement": {"margin": 20.0, "all methods": {"on_each_member's_sign": {"agree": 4, "disagree": 0}, "on_each_pair's_order": {"agree": 0, "disagree": 0, "too_close_to_tell": 6}}, "LAK against r²SCAN": {"on_each_member's_sign": {"agree": 4, "disagree": 0}, "on_each_pair's_order": {"agree": 0, "disagree": 0, "too_close_to_tell": 6}, "mean_difference": -1.25, "mean_absolute_difference_as_percent_of_the_mean_size": 2.7, "mean_absolute_difference_in_changes_between_members_as_percent_of_their_mean_size": null}, "HSE06 against r²SCAN": {"on_each_member's_sign": {"agree": 4, "disagree": 0}, "on_each_pair's_order": {"agree": 0, "disagree": 0, "too_close_to_tell": 6}, "mean_difference": 0.0, "mean_absolute_difference_as_percent_of_the_mean_size": 6.6, "mean_absolute_difference_in_changes_between_members_as_percent_of_their_mean_size": null}}}]}